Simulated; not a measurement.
{"material": "Hf0.25Zr0.75O2 with Ce on 6.25% of the cation sites, stress-free", "wanted": "its permittivity, stiffness and piezoelectric constants", "series": ["Fluorite oxides with 2 Ce on cation sites, in a cell of 32 formula units, stress-free: the host changes", "Hf0.25Zr0.75O2 with 2 X on cation sites, in a cell of 32 formula units, stress-free: the element X changes", "Hf0.25Zr0.75O2 with n Ce on cation sites, in a cell of 32 formula units, stress-free: the number n changes"], "method": "Plane-wave PAW DFT in our DFT code, at 0 K, in a neutral periodic cell of 32 formula units, Zr23Hf7Ce2O64, with a smooth cutoff centred at 570 eV (510 in HSE06). Structures were searched with the learned potential PET-MAD, and relaxed on the forces of r²SCAN+rVV10. The cations are in one fixed quasi-random arrangement. The search for the tetragonal phase leans against forms in which Hf and Zr lose their eighth bond, so such a form can lie lower. The cell's edges are relaxed and its angles held, but for the monoclinic one. Values in r²SCAN, PBEsol, LDA and HSE06 are each relaxed again in that functional, on its own lattice. Gaps are between the last filled and the first empty level on four k-points that include Γ, after a search for lower electronic states. Optical permittivities and Born charges are by perturbation theory, on k-points that our DFT code refines. The ions' harmonic response, the stiffness and the Berry phases are by finite differences on the k-point (¼, ¼, ¼), and in HSE06 on those four points.", "definitions": "Permittivities are relative and at fixed strain, stiffnesses are at fixed field, and piezoelectric constants are the proper ones. All are those of one domain, with no part from moving walls, hopping defects or a change of phase. Axes 1, 2 and 3 are x, y and z, which lie along or near each cell's a, b and c. In the polar phase a is the long axis, and c points along the polarisation as counted from the fluorite structure. The tetragonal phase has a cell like the fluorite's, and its fourfold axis is that of its largest shift, which is usually a. d33f is along c, with the plane across it clamped. A mean is a third of the trace. The effective polar frequency is that at which one vibration with all the Born charges' strength would give the ions' part of the permittivity. The shifts are means along axis 3, for a field or a strain along it, and linearity is tested only there. Coordinations are Hoppe's effective ones.", "known_errors": ["Mean errors of r²SCAN+rVV10 against measurements at room temperature, with marks that were set beforehand: monoclinic and polar fluorites' static permittivity, 17% on 4 values (mark 25%); bulk yttria-stabilised zirconia's static permittivity, 21% on 4 values (mark 20%) and 44% on 1 change with doping, which misses; doped tetragonal and cubic films' static permittivity, 41% on 6 values (mark 25%), which misses; yttria-stabilised zirconia's optical permittivity, 9% on 1 value (mark 10%).", "For HfO2 and its alloys alone, the sizes were off by these amounts: static permittivity −31 to +145% (8 values).", "For ZrO2 and its alloys alone, the sizes were off by these amounts: static permittivity −11 to +27% (6 values); optical permittivity +9% (1 value).", "Laboratories differ by up to about half on these permittivities. Stiffnesses, piezoelectric constants, strained films and uncompensated vacancies weren't checked against measurements.", "Against denser k-meshes, in one or two doped cells, the semilocal permittivities, stiffnesses and e33 moved by 0.2% at most, and the shears' e by under 2%, but the one k-point splits tetragonal HfO2's two equal principal values by up to 6%.", "In 16 polar cells VASP, along our DFT code's patterns of shifts, differed on average by 2.9% in the ions' part of ε33, 3.7% in e33 and 0.6% in C33.", "In 3 doped hafnias, the standard deviation between two or three quasi-random arrangements was 0 to 2% in the monoclinic phase's mean static permittivity, 1 to 5% in the polar one's, 18 to 39% in the tetragonal one's and 7 to 43% in e33.", "In 5 doped zirconias, the standard deviation between two or three quasi-random arrangements was 0 to 1% in the monoclinic phase's mean static permittivity, 1 to 10% in the polar one's, 2 to 7% in the tetragonal one's and 3 to 32% in e33."], "phases": {"polar orthorhombic (Pca2₁)": {"mean_static_permittivity": {"r²SCAN+rVV10": 25.2, "r²SCAN": 26.1, "PBEsol": 26.7, "LDA": 25.0, "HSE06": 25.0}, "static_permittivity_11_22_33": {"r²SCAN+rVV10": [21.7, 26.9, 27.1], "r²SCAN": [22.2, 28.0, 28.0], "PBEsol": [23.1, 28.9, 28.1], "LDA": [21.7, 27.0, 26.3], "HSE06": [21.3, 26.8, 27.1]}, "mean_optical_permittivity": {"r²SCAN+rVV10": 5.12, "r²SCAN": 5.09, "PBEsol": 5.59, "LDA": 5.58, "HSE06": 4.69}, "e33_C_per_m2": {"r²SCAN+rVV10": -1.71, "r²SCAN": -1.52, "PBEsol": -1.59, "LDA": -1.82, "HSE06": -1.45}, "e31_C_per_m2": {"r²SCAN+rVV10": -1.61, "r²SCAN": -1.88, "PBEsol": -1.5, "LDA": -1.15, "HSE06": -1.96}, "e32_C_per_m2": {"r²SCAN+rVV10": -1.81, "r²SCAN": -1.8, "PBEsol": -1.7, "LDA": -1.64, "HSE06": -1.74}, "e15_C_per_m2": {"r²SCAN+rVV10": -0.21, "r²SCAN": -0.27, "PBEsol": -0.21, "LDA": -0.13, "HSE06": -0.29}, "e24_C_per_m2": {"r²SCAN+rVV10": 0.7, "r²SCAN": 0.7, "PBEsol": 0.74, "LDA": 0.76, "HSE06": 0.61}, "d33_pm_per_V": {"r²SCAN+rVV10": -2.9, "r²SCAN": -2.1, "PBEsol": -2.8, "LDA": -3.8, "HSE06": -1.8}, "d31_pm_per_V": {"r²SCAN+rVV10": -2.3, "r²SCAN": -3.7, "PBEsol": -2.1, "LDA": -0.5, "HSE06": -4.2}, "d32_pm_per_V": {"r²SCAN+rVV10": -2.8, "r²SCAN": -2.7, "PBEsol": -2.8, "LDA": -2.7, "HSE06": -2.3}, "d15_pm_per_V": {"r²SCAN+rVV10": -2.4, "r²SCAN": -3.3, "PBEsol": -2.5, "LDA": -1.4, "HSE06": -3.7}, "d24_pm_per_V": {"r²SCAN+rVV10": 8.0, "r²SCAN": 8.2, "PBEsol": 9.2, "LDA": 8.9, "HSE06": 6.9}, "d33f_pm_per_V": {"r²SCAN+rVV10": -4.62, "r²SCAN": -4.05, "PBEsol": -4.44, "LDA": -4.92, "HSE06": -3.69}, "C11_C22_C33_GPa": {"r²SCAN+rVV10": [371, 386, 373], "r²SCAN": [348, 385, 378], "PBEsol": [359, 374, 362], "LDA": [395, 392, 373], "HSE06": [345, 401, 395]}, "C23_C13_C12_GPa": {"r²SCAN+rVV10": [129, 114, 149], "r²SCAN": [129, 106, 137], "PBEsol": [129, 115, 147], "LDA": [137, 132, 167], "HSE06": [133, 103, 136]}, "C44_C55_C66_GPa": {"r²SCAN+rVV10": [87, 87, 123], "r²SCAN": [85, 81, 117], "PBEsol": [81, 81, 117], "LDA": [86, 90, 126], "HSE06": [89, 79, 118]}, "Hill_bulk_and_shear_moduli_GPa": {"r²SCAN+rVV10": [212, 107], "r²SCAN": [206, 104], "PBEsol": [208, 101], "LDA": [225, 107], "HSE06": [209, 106]}, "gap_eV": {"r²SCAN+rVV10": 2.38, "r²SCAN": 2.33, "PBEsol": 2.09, "LDA": 2.16, "HSE06": 4.11}, "lattice_constants_A": {"r²SCAN+rVV10": [5.28, 5.078, 5.101], "r²SCAN": [5.296, 5.089, 5.116], "PBEsol": [5.268, 5.07, 5.091], "LDA": [5.223, 5.034, 5.051], "HSE06": [5.282, 5.077, 5.104]}, "what_explains_them_in_r²SCAN+rVV10": {"volume_per_cation_site_A3": 34.19, "density_g_per_cm3": 7.06, "by_element": {"Ce": {"coordination": 6.7, "bond_A": 2.264, "bader_charge_e": 2.41, "mean_born_charge_e": 5.53, "shift_against_O_pm_per_MV_per_cm": 1.17, "shift_against_O_pm_per_percent_of_strain": -1.87}, "Zr": {"coordination": 6.8, "bond_A": 2.148, "bader_charge_e": 2.69, "mean_born_charge_e": 5.38, "shift_against_O_pm_per_MV_per_cm": 0.9, "shift_against_O_pm_per_percent_of_strain": -1.2}, "Hf": {"coordination": 6.8, "bond_A": 2.136, "bader_charge_e": 2.73, "mean_born_charge_e": 5.31, "shift_against_O_pm_per_MV_per_cm": 0.84, "shift_against_O_pm_per_percent_of_strain": -1.13}, "O": {"coordination": 3.4, "bond_A": 2.149, "bader_charge_e": -1.34, "mean_born_charge_e": -2.69}}, "largest_shear_stress_that_the_held_shape_leaves_GPa": 0.5, "anions'_mean_polar_shift_A": 0.281, "effective_polar_frequency_per_cm": 299, "ions'_part_of_the_permittivity_33": {"linear": 22.1, "between fields of ±1 MV/cm": 22.1}, "with_the_ions_clamped": {"e33_C_per_m2": 0.65, "C33_GPa": 422}, "ions'_part_of_e33_C_per_m2": {"linear": -2.36, "between strains of ±0.5%": -2.36}}}, "tetragonal (P4₂/nmc)": {"mean_static_permittivity": {"r²SCAN+rVV10": 52.4, "r²SCAN": 65.1, "PBEsol": 54.4, "LDA": 41.1, "HSE06": 57.1}, "static_permittivity's_principal_values": {"r²SCAN+rVV10": [19.4, 67.3, 70.5], "r²SCAN": [19.3, 86.0, 89.9], "PBEsol": [21.0, 68.9, 73.2], "LDA": [21.7, 48.3, 53.2], "HSE06": [19.3, 75.3, 76.6]}, "mean_optical_permittivity": {"r²SCAN+rVV10": 5.16, "r²SCAN": 5.13, "PBEsol": 5.66, "LDA": 5.68, "HSE06": 4.74}, "Hill_bulk_and_shear_moduli_GPa": {"r²SCAN+rVV10": [194, 74]}, "gap_eV": {"r²SCAN+rVV10": 2.75, "r²SCAN": 2.69, "PBEsol": 2.46, "LDA": 2.55, "HSE06": 4.39}, "lattice_constants_A": {"r²SCAN+rVV10": [5.211, 5.095, 5.098], "r²SCAN": [5.238, 5.106, 5.109], "PBEsol": [5.189, 5.084, 5.088], "LDA": [5.12, 5.045, 5.051], "HSE06": [5.216, 5.091, 5.094]}, "share_of_Hf_and_Zr_with_eight_bonds_of_those_that_vacancies_allow": {"r²SCAN+rVV10": 1.0, "r²SCAN": 1.0, "PBEsol": 1.0, "LDA": 1.0, "HSE06": 1.0}, "what_explains_them_in_r²SCAN+rVV10": {"volume_per_cation_site_A3": 33.84, "density_g_per_cm3": 7.134, "by_element": {"Ce": {"coordination": 7.6, "bond_A": 2.292, "bader_charge_e": 2.42, "mean_born_charge_e": 5.39, "shift_against_O_pm_per_MV_per_cm": 1.6}, "Zr": {"coordination": 6.7, "bond_A": 2.159, "bader_charge_e": 2.7, "mean_born_charge_e": 5.46, "shift_against_O_pm_per_MV_per_cm": 2.45}, "Hf": {"coordination": 6.5, "bond_A": 2.14, "bader_charge_e": 2.74, "mean_born_charge_e": 5.37, "shift_against_O_pm_per_MV_per_cm": 2.85}, "O": {"coordination": 3.4, "bond_A": 2.162, "bader_charge_e": -1.34, "mean_born_charge_e": -2.72}}, "anions'_mean_tetragonal_shift_along_a_b_c_A": [0.25, 0.0, 0.04], "effective_polar_frequency_per_cm": 197, "ions'_part_of_the_permittivity_33": {"linear": 62.3, "between fields of ±1 MV/cm": 62.0}}}, "monoclinic (P2₁/c)": {"mean_static_permittivity": {"r²SCAN+rVV10": 20.1, "r²SCAN": 20.4, "PBEsol": 20.9, "LDA": 19.8, "HSE06": 19.5}, "static_permittivity's_principal_values": {"r²SCAN+rVV10": [16.6, 20.9, 22.7], "r²SCAN": [17.0, 21.2, 23.0], "PBEsol": [17.4, 21.6, 23.7], "LDA": [16.4, 20.5, 22.6], "HSE06": [16.6, 20.1, 21.8]}, "mean_optical_permittivity": {"r²SCAN+rVV10": 4.94, "r²SCAN": 4.9, "PBEsol": 5.36, "LDA": 5.37, "HSE06": 4.51}, "Hill_bulk_and_shear_moduli_GPa": {"r²SCAN+rVV10": [163, 89]}, "gap_eV": {"r²SCAN+rVV10": 2.47, "r²SCAN": 2.42, "PBEsol": 2.18, "LDA": 2.25, "HSE06": 4.2}, "lattice_constants_A": {"r²SCAN+rVV10": [5.305, 5.147, 5.243], "r²SCAN": [5.351, 5.174, 5.233], "PBEsol": [5.315, 5.15, 5.221], "LDA": [5.257, 5.106, 5.192], "HSE06": [5.347, 5.172, 5.207]}, "what_explains_them_in_r²SCAN+rVV10": {"angles_deg": [90.0, 90.0, 99.0], "volume_per_cation_site_A3": 35.35, "density_g_per_cm3": 6.829, "by_element": {"Ce": {"coordination": 6.7, "bond_A": 2.251, "bader_charge_e": 2.41, "mean_born_charge_e": 5.52, "shift_against_O_pm_per_MV_per_cm": 0.61}, "Zr": {"coordination": 6.7, "bond_A": 2.145, "bader_charge_e": 2.68, "mean_born_charge_e": 5.31, "shift_against_O_pm_per_MV_per_cm": 0.58}, "Hf": {"coordination": 6.7, "bond_A": 2.132, "bader_charge_e": 2.72, "mean_born_charge_e": 5.24, "shift_against_O_pm_per_MV_per_cm": 0.55}, "O": {"coordination": 3.4, "bond_A": 2.147, "bader_charge_e": -1.34, "mean_born_charge_e": -2.65}}, "effective_polar_frequency_per_cm": 340, "ions'_part_of_the_permittivity_33": {"linear": 15.9, "between fields of ±1 MV/cm": 15.9}}}}, "changes": {"from": "Hf0.25Zr0.75O2, stress-free", "the polar phase's mean static permittivity": {"r²SCAN+rVV10": 1.3, "r²SCAN": 1.4, "PBEsol": 1.4, "LDA": 1.4, "HSE06": 1.3, "methods_agree_on_the_sign": "yes"}, "the polar phase's e33, in C/m²": {"r²SCAN+rVV10": -0.12, "r²SCAN": -0.09, "PBEsol": -0.09, "LDA": -0.13, "HSE06": -0.07, "methods_agree_on_the_sign": "yes"}, "the polar phase's d33 with its plane clamped, in pm/V": {"r²SCAN+rVV10": -0.47, "r²SCAN": -0.36, "PBEsol": -0.39, "LDA": -0.47, "HSE06": -0.26, "methods_agree_on_the_sign": "yes"}, "the tetragonal phase's mean static permittivity": {"r²SCAN+rVV10": -1.1, "r²SCAN": -0.1, "PBEsol": -2.2, "LDA": -1.7, "HSE06": 0.2, "methods_agree_on_the_sign": "too close to tell"}, "the monoclinic phase's mean static permittivity": {"r²SCAN+rVV10": 1.0, "r²SCAN": 0.9, "PBEsol": 0.9, "LDA": 0.8, "HSE06": 0.8, "methods_agree_on_the_sign": "yes"}}, "r²SCAN+rVV10_structure_of_the_polar_phase": {"cell_A": [[10.56, 0.0, 0.0], [0.0, 10.156, 0.0], [0.0, 0.0, 10.201]], "fractional_positions": {"Ce": "0.9894 0.9983 0.9952; 0.7591 0.4971 0.7458", "Zr": "0.9851 0.9906 0.5003; 0.0171 0.7566 0.7479; 0.9858 0.4904 0.0027; 0.9867 0.4907 0.4961; 0.0161 0.2614 0.7486; 0.0152 0.2601 0.2538; 0.7619 0.9911 0.7465; 0.7661 0.9902 0.2526; 0.7341 0.7609 0.0050; 0.7341 0.7601 0.4977; 0.7654 0.4920 0.2495; 0.7323 0.2603 0.0005; 0.4835 0.9916 0.0029; 0.4835 0.9896 0.5004; 0.4844 0.4901 0.5004; 0.5130 0.2545 0.7501; 0.5147 0.2578 0.2501; 0.2658 0.9894 0.7513; 0.2350 0.7574 0.4998; 0.2665 0.4912 0.7503; 0.2669 0.4925 0.2516; 0.2362 0.2615 0.0025; 0.2351 0.2560 0.4997", "Hf": "0.0174 0.7579 0.2487; 0.7331 0.2545 0.4963; 0.5144 0.7605 0.7533; 0.5155 0.7581 0.2493; 0.4835 0.4924 0.0011; 0.2665 0.9901 0.2515; 0.2364 0.7552 0.0003", "O": "0.8630 0.8548 0.8716; 0.8837 0.8538 0.6235; 0.8680 0.8542 0.3748; 0.8799 0.8503 0.1293; 0.9388 0.5917 0.8225; 0.8227 0.5921 0.5548; 0.9366 0.5877 0.3126; 0.8149 0.5880 0.0653; 0.8719 0.3485 0.8782; 0.8849 0.3518 0.6189; 0.8646 0.3552 0.3744; 0.8836 0.3573 0.1270; 0.9286 0.0899 0.8013; 0.8129 0.0853 0.5604; 0.9345 0.0889 0.3174; 0.8108 0.0935 0.0744; 0.6134 0.8984 0.8759; 0.6312 0.8895 0.6251; 0.6150 0.8917 0.3755; 0.6321 0.8949 0.1275; 0.6791 0.6707 0.8278; 0.5740 0.6502 0.5817; 0.6825 0.6605 0.3190; 0.5661 0.6587 0.0737; 0.6081 0.3877 0.8785; 0.6287 0.3829 0.6189; 0.6161 0.3927 0.3735; 0.6329 0.3952 0.1245; 0.6822 0.1595 0.8194; 0.5674 0.1534 0.5710; 0.6819 0.1587 0.3203; 0.5638 0.1602 0.0708; 0.3672 0.8535 0.8758; 0.3846 0.8534 0.6253; 0.3656 0.8550 0.3740; 0.3852 0.8550 0.1255; 0.4359 0.5901 0.8225; 0.3188 0.5900 0.5701; 0.4340 0.5923 0.3225; 0.3184 0.5903 0.0711; 0.3643 0.3563 0.8744; 0.3835 0.3543 0.6240; 0.3662 0.3557 0.3741; 0.3850 0.3575 0.1244; 0.4294 0.0898 0.8226; 0.3170 0.0893 0.5731; 0.4325 0.0893 0.3209; 0.3134 0.0896 0.0732; 0.1229 0.8847 0.8705; 0.1346 0.8931 0.6233; 0.1161 0.8929 0.3740; 0.1415 0.8865 0.1289; 0.1863 0.6564 0.8216; 0.0692 0.6571 0.5711; 0.1823 0.6580 0.3218; 0.0675 0.6611 0.0693; 0.1181 0.3934 0.8755; 0.1349 0.3922 0.6250; 0.1179 0.3925 0.3754; 0.1355 0.3989 0.1265; 0.1758 0.1514 0.8292; 0.0676 0.1590 0.5684; 0.1837 0.1571 0.3213; 0.0682 0.1726 0.0763"}}, "run_times": ["one phase's search with PET-MAD, and its r²SCAN+rVV10 relaxations in our DFT code, 6 runs (96 atoms): 148 to 288 s each on 8 vCPUs (Intel Xeon).", "r²SCAN+rVV10 relaxations and responses to fields and strains, for 3 phases, in our DFT code (96 atoms): 5,655 s on 16 vCPUs (Intel Xeon).", "the phases relaxed again in r²SCAN, in our DFT code, with steps from PET-MAD (96 atoms): 360 s on 8 vCPUs (Intel Xeon).", "r²SCAN relaxations and responses to fields and strains, for 3 phases, in our DFT code (96 atoms): 5,067 s on 16 vCPUs (Intel Xeon).", "the phases relaxed again in PBEsol, in our DFT code, with steps from PET-MAD (96 atoms): 200 s on 8 vCPUs (Intel Xeon).", "PBEsol relaxations and responses to fields and strains, for 3 phases, in our DFT code (96 atoms): 4,125 s on 16 vCPUs (Intel Xeon).", "the phases relaxed again in LDA, in our DFT code, with steps from PET-MAD (96 atoms): 312 s on 8 vCPUs (Intel Xeon).", "LDA relaxations and responses to fields and strains, for 3 phases, in our DFT code (96 atoms): 1,973 s on 16 vCPUs (Intel Xeon).", "HSE06 relaxations and responses to fields and strains, for 3 phases, in our DFT code (96 atoms): 23,082 s on 16 vCPUs (Intel Xeon)."]}